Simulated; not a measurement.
{"formula": "PuReB2", "space_group": "Pnma", "property": "plasma frequency and Fermi velocity", "method": {"name": "r²SCAN", "program": "The DFT code and BoltzTraP2 26.3.1", "known_error": "In our tests on 28 metals, its plasma frequencies missed the measured ones by 13% in the median and were mostly too high, most of all in the magnets Fe and FeSn, at 1.7 and 2.6 times the measured."}, "notes": ["BoltzTraP2 interpolated the bands from 2900 irreducible k-points. The sums over the Fermi surface are at 300 K, without spin–orbit coupling, averaged over magnetic domains. The plasma frequency is Drude's, unscreened. All electrons are taken to have one mean free path λ, which isn't calculated. Correlations that make electrons heavier are left out.", "In reality an actinide's 5f bands are much changed by spin–orbit coupling and by correlation, which are left out, so these figures are only a rough guide wherever those bands reach the Fermi level.", "These are the figures of the magnetic order that is given, and can change much with that order.", "The remaining notes are on the crystal's structure and ground state.", "A partly filled 5f shell has several states in r²SCAN, and a calculation can end in one that is up to 0.1 eV per atom above the lowest, with another gap and another ranking of the magnetic orders. In our tests, r²SCAN's volumes for metals with moments on plutonium ran from 6% too small to 10% too large.", "The ground state's moments on plutonium are the spins alone, without the orbital moments that spin–orbit coupling brings. The real moments on plutonium, and their order, may be quite different, and in many such metals they vanish.", "DFT can miss strong correlation in the 5f bands of plutonium, so the real states at the Fermi level may be quite different.", "r²SCAN can give a metal moments that are too large, or that the real one lacks, and can choose the wrong order."], "caution": "The crystal's structure or ground state is in some doubt; see the notes after the results.", "values": {"plasma_frequency_eV": 1.4, "rms_fermi_velocity_1e5_m_per_s": 1.14, "resistivity_times_mean_free_path_1e-16_ohm_m2": 30.9, "lowest_plasma_frequency_eV": 1.32, "highest_plasma_frequency_eV": 1.52, "resistivity_times_mean_free_path_along_best_axis_1e-16_ohm_m2": 27.2, "resistivity_times_mean_free_path_along_worst_axis_1e-16_ohm_m2": 33.7}, "structure": {"cell": {"a": 5.897, "b": 5.326, "c": 6.475}, "sites": [["Pu", "4c", 0.0058, 0.25, 0.157], ["Re", "4c", 0.1816, 0.25, 0.6897], ["B", "8d", 0.1302, 0.5787, 0.4635]], "relaxed_in": "r²SCAN", "starting_structure": "a calculated one from the Materials Project"}, "ground_state": {"method": "r²SCAN", "program": "dft", "energy_above_hull_meV_per_atom": 31, "magnetic_order": "antiferromagnetic"}, "notes_on_the_results": {"notes": ["The plasma frequency is 1.52 eV along c, 1.36 along b and 1.32 along a, with a root mean square of 1.40. On their own k-mesh, these sums have 0.74 states per eV and atom at the Fermi level.", "The resistivity times λ is 27.2 × 10⁻¹⁶ Ω m² along c, 32.6 along b and 33.7 along a, with a harmonic mean of 30.9.", "The remaining notes are on the crystal's structure and ground state.", "In its magnetic order, a distortion strains the crystal by up to 0.3% and shifts atoms by up to 0.02 Å, which is averaged out in the structure that is given."]}, "run_times": {"this_property": ["r²SCAN single point with band energies, 26 runs (32 atoms, 224 k-points, spin-polarised): from 4.4 min (bands at 63 k-points) to 9.4 min (bands at 290 k-points) on 16 vCPUs, summing to 2.8 h.", "BoltzTraP2, band interpolation and Boltzmann transport, 5 runs (32 atoms, 32 bands): from 6 s (63 irreducible k-points) to 45 s (2,900 irreducible k-points) on 4 vCPUs (AMD EPYC), summing to 72 s.", "Together these used 45 vCPU-hours."]}}